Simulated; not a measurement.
{"title": "On bare rutile TiO₂(110), one Ti atom takes 3 dmae", "sort": "removal by an acid", "process": "A model of a step in thermal atomic layer etching. Materials and reagents are varied systematically, so this pair needn't be a known or workable etch.", "surface": "bare rutile TiO₂(110). The reacting atom is one of the top Ti atoms, chosen for its low coordination. It starts with 5 O as neighbours.", "notation": "Each energy is that of its equation's right side less the left, so it's negative where energy is released. What isn't in square brackets is a gas. dmae is 2-dimethylaminoethoxide.", "series": [{"series": "On oxides, a metal atom takes 3 dmae", "what_changes": "the surface", "here": "bare rutile TiO₂(110)"}, {"series": "On the (110) face of a rutile dioxide, a metal atom takes 3 dmae", "what_changes": "the compound", "here": "TiO₂"}, {"series": "On bare rutile TiO₂(110), one Ti atom takes 3 of an anionic ligand", "what_changes": "the ligand", "here": "dmae"}, {"series": "On bare rutile TiO₂(110), one Ti atom takes one dmae after another", "what_changes": "their number", "here": 3}], "method": {"slab": "The slab was cut from the bulk crystal, with 3 trilayers, of which the lowest is held. Its back has split water, which stands in for the crystal below. For this record DFT relaxed all but the 54 held atoms of the slab's 126 (Ti₃₆H₁₂O₇₈), in a periodic cell of 10.97 by 10.97 Å at 72° (1.15 nm²) that is 30 Å high.", "dft": "Plane-wave PAW DFT in our DFT code, with a cutoff of 570 eV (around which the plane waves fade out), the Γ point alone, Gaussian smearing of 0.02 eV and a dipole correction. Each gas is one molecule in a box, at the same cutoff. Structures were converged on r²SCAN+rVV10's own forces, to 0.03 eV/Å unless a doubt says otherwise, by our optimiser, in which a learned potential only chooses the next point. Each energy is then a single point with a search for lower electronic states, magnetic ones included. The values in HSE06-D3(BJ), rev-vdW-DF2, RPBE and ωB97M-V are such single points on r²SCAN+rVV10's structures, and not those methods' own minima or saddles. RPBE has no dispersion term, so can put a state that dispersion binds, as it does a large adsorbed molecule, far too high.", "search": "Each changed surface was searched with the potential PET-MAD-S 1.6, learned from r²SCAN without spin, with D3(BJ) added, in 528 to 672 relaxations from random starts, short hot dynamics, ligands placed anew, hops of anions and hops of protons. Only forms in which every ligand is whole and bonded to the reacting atom, and no other metal atom has moved by over 1.6 Å, were counted. Those counts include a deeper search, from new starts and with more moves of anions, for the surface with 2 dmae on its Ti atom and 2 H on its O atoms and the surface with 3 dmae on its Ti atom and 3 H on its O atoms. More starts were then made from these states' forms and their relatives' (with other ligands, or more or fewer, on this slab or a like one), and most were first relaxed and ranked with a second learned potential. Such a start led DFT to the given form of [the surface with 2 dmae on its Ti atom and 2 H on its O atoms] and [the surface with 3 dmae on its Ti atom and 3 H on its O atoms]. This record's counts and times leave out that ranking, and the starts that weren't kept. Molecules' shapes and spins were searched with the learned potential OrbMol-v2. DFT relaxed the lowest one or few of each, and its own lowest is given. A lower form may exist."}, "known_errors": ["This sort missed our check against whether acetylacetone etches oxide powders continuously, a little or not at all, which tests only an order. Over 9 cases, the energy of an atom's whole removal from one flat face in r²SCAN+rVV10 put 7 of 20 like pairs (35%) in the measured order, where the mark was 75% and chance gives 50%. So these energies alone don't tell which oxides an acid etches. No other acid was tested. Split afterwards, 4 of 6 pairs of one valence were right, but only 3 of the other 14. The likely reason is that these energies lack the entropy of the gas that is used up, and so favour a metal that takes more ligands.", "Those repeats were made without any deeper search. On halides, slabs with 1.5 to 2.1 times the atoms changed 12 cases' energies by 0.076 eV on average (2.1% of their mean size), and by at most 0.22. VASP, on the same structures and where it found the same total moments, changed 26 cases' energies by 0.035 eV on average (1.3% of their mean size), and by at most 0.18. A finer k-mesh changed 24 cases' energies by 0.007 eV on average (0.2% of their mean size), and by at most 0.08.", "With two or more ligands on the atom, one search alone can miss a far lower form. ", "Molecules and crystals passed our check of the changes between like cases, against measured or tabulated enthalpies, which include the vibrations that these energies lack. r²SCAN+rVV10's mean errors, with their shares of the enthalpies' mean size, were 0.17 eV (5%) for 19 sublimations of halides, 0.10 eV (9%) for 13 gaseous dimers and adducts, 0.31 eV (33%) for 9 gas reactions that each exchange two to four F for Cl (half of it from InF₃ alone) and 0.33 eV (35%) for 4 reactions that form gaseous acetylacetonates. In the first two groups its values mostly lie above the enthalpies. On r²SCAN+rVV10's structures the four shares were 4, 8, 50 and 52% in HSE06-D3(BJ); 11, 10, 39 and 46% in rev-vdW-DF2; 43, 42, 41 and 53% in RPBE; 4, 5, 35 and 24% in ωB97M-V.", "Energies are electronic ones, extrapolated to no smearing, with no zero-point, thermal or entropy terms and no spin–orbit coupling. They hold for this slab and coverage, and the slab's size wasn't varied for this case.", "These are differences between minima. No barrier was calculated, nor any decomposition of the ligands, and each gas is the one written molecule, though some would condense or form larger ones."], "doubts": ["Some of these results are doubtful; see the notes after them."], "values": [{"quantity": "energy to take up the last ligand from its acid", "definition": "[the surface with 2 dmae on its Ti atom and 2 H on its O atoms] + Hdmae → [the surface with 3 dmae on its Ti atom and 3 H on its O atoms]", "eV": {"r²SCAN+rVV10": -1.79, "HSE06-D3(BJ)": -1.67, "rev-vdW-DF2": -1.37, "ωB97M-V": -1.9}}], "notes": ["In the search for the surface with 2 dmae on its Ti atom and 2 H on its O atoms, the learned potential met a form 1.55 eV below the given one, in which a ligand was no longer bonded to the reacting atom, and which DFT didn't calculate (DFT met a form 0.93 eV lower in which a ligand was no longer bonded to the reacting atom). That form was passed over, so the state may be metastable.", "With 2 dmae, the Ti atom has moved 5.2 Å from its site, and is already partly removed.", "In the search for the surface with 3 dmae on its Ti atom and 3 H on its O atoms, the learned potential met a form 0.22 eV below the given one, in which a ligand was no longer bonded to the reacting atom, and which DFT didn't calculate. That form was passed over, so the state may be metastable.", "With 3 dmae, the Ti atom has moved 5.4 Å from its site, and is already partly removed."], "states": {"about": "All of these are r²SCAN+rVV10's, unless a key names another method. An atom's number is its place in the cell, and a bonded neighbour is any atom within about 1.3 times the sum of the covalent radii. A slab's gap and edges are those of the whole thin slab at its k-points, surface states and underside included, so they aren't the material's own. The dipole is the whole cell's, and is positive where its positive end is on top. Numbers differ from state to state. Positions are those of the reacting atom, its ligands and their bonded neighbours, or of the atoms around a vacancy, with the vacuum along +z.", "each": [{"state": "the starting surface", "formula": "Ti₃₆H₁₂O₇₈", "bonded_neighbours_Å": {"Ti98": "O86 1.79, O110 1.94, O109 1.94, O119 1.94, O118 1.94"}, "bonds_that_tie_it_to_the_surface_Å": {"Ti98": [1.79, 1.94, 1.94, 1.94, 1.94]}, "bader_charges_e": {"Ti98": 2.33}, "gap_eV": {"r²SCAN+rVV10": 2.27, "HSE06-D3(BJ)": 3.43}, "band_edges_from_the_vacuum_eV": {"r²SCAN+rVV10": {"highest_filled": -7.53, "lowest_empty": -5.26}, "HSE06-D3(BJ)": {"highest_filled": -8.27, "lowest_empty": -4.84}}, "dipole_e_Å": -0.52}, {"state": "the surface with 2 dmae on its Ti atom and 2 H on its O atoms", "formula": "Ti₃₆C₈H₃₄N₂O₈₀", "other_starts_relaxed_by_dft_lie_higher_by_eV": [0.05, 0.2, 0.42], "bonded_neighbours_Å": {"Ti98": "O124 1.81, O145 1.82, O125 1.95, O129 2.00, O112 2.07", "H127": "O119 0.97", "H128": "O109 0.97"}, "bonds_that_tie_it_to_the_surface_Å": {"Ti98": [1.81, 1.95, 2.07]}, "ligands'_bonds_to_metal_atoms_Å": ["dmae: O129–Ti98 2.00, O129–Ti100 2.09, N132–Ti99 2.46", "dmae: O145–Ti98 1.82, N148–Ti98 2.72"], "rise_from_its_starting_place_Å": 2.23, "bader_charges_e": {"Ti98": 2.28, "N132": -1.05, "O145": -1.14, "N148": -1.06, "sum over the ligands": -1.02}, "gap_eV": {"r²SCAN+rVV10": 2.25, "HSE06-D3(BJ)": 3.4}, "dipole_e_Å": 0.61}, {"state": "the surface with 3 dmae on its Ti atom and 3 H on its O atoms", "formula": "Ti₃₆C₁₂H₄₅N₃O₈₁", "other_starts_relaxed_by_dft_lie_higher_by_eV": [0.42, 0.47, 0.53, 0.67], "bonded_neighbours_Å": {"Ti98": "O162 1.88, O124 1.96, O146 2.01, O130 2.04, O125 2.07, O112 2.15, N165 2.41", "H127": "O119 0.98", "H128": "O122 0.96", "H129": "O109 0.97"}, "bonds_that_tie_it_to_the_surface_Å": {"Ti98": [1.96, 2.07, 2.15]}, "ligands'_bonds_to_metal_atoms_Å": ["dmae: O130–Ti98 2.04, O130–Ti100 1.99, N133–Ti99 2.61", "dmae: O146–Ti98 2.01, O146–Ti101 2.03, N149–Ti102 2.76", "dmae: O162–Ti98 1.88, N165–Ti98 2.41"], "rise_from_its_starting_place_Å": 2.32, "bader_charges_e": {"Ti98": 2.31, "O130": -1.17, "N133": -1.05, "O146": -1.18, "N149": -1.04, "O162": -1.14, "N165": -1.06, "sum over the ligands": -1.54}, "gap_eV": {"r²SCAN+rVV10": 2.23, "HSE06-D3(BJ)": 3.39}, "band_edges_from_the_vacuum_eV": {"r²SCAN+rVV10": {"highest_filled": -5.35, "lowest_empty": -3.12}, "HSE06-D3(BJ)": {"highest_filled": -6.07, "lowest_empty": -2.68}}, "dipole_e_Å": 0.86}, {"state": "Hdmae", "formula": "C₄H₁₁NO", "bonded_neighbours_Å": {"H1": "O2 0.97"}, "bader_charges_e": {"H1": 0.57, "O2": -1.14, "N5": -1.05}}]}, "notes_on_the_results": {"doubts": ["Binding on this face swings with the number of layers. On the bare slab, split water is bound about 0.1 eV (8%) more strongly than the mean for six and seven layers, and NH₃ within 2% of it. The slab's highest filled level lies in its lower half, about 0.3 eV inside the upper half's gap.", "In the surface with 3 dmae on its Ti atom and 3 H on its O atoms the ligands come within 1.9 Å of their periodic images, so its energy is that of a crowded layer."]}, "run_times": ["r²SCAN+rVV10 relaxation in our DFT code, with the learned potential PET-MAD choosing the steps, 11 runs (126 to 177 atoms): 57 to 255 s each on 16 vCPUs (AMD EPYC, AMD EPYC 9755, Intel Xeon).", "r²SCAN+rVV10 single point in our DFT code, with a search for lower electronic states, 11 runs (126 to 177 atoms): 87 to 288 s each on 16 vCPUs (AMD EPYC, AMD EPYC 9755, Intel Xeon).", "search for low forms with the learned potential PET-MAD and D3(BJ), 7 runs (129 to 177 atoms): 1,564 to 8,185 s each on 16 vCPUs (AMD EPYC, Intel Xeon).", "search for low forms with the learned potential PET-MAD and D3(BJ) (126 atoms): 2,694 s on 32 vCPUs (AMD EPYC).", "rev-vdW-DF2 single point in our DFT code, with a search for lower electronic states, 3 runs (126 to 177 atoms): 41 to 135 s each on 16 vCPUs (AMD EPYC, AMD EPYC 9755).", "RPBE single point in our DFT code, with a search for lower electronic states, 3 runs (126 to 177 atoms): 26 to 100 s each on 16 vCPUs (AMD EPYC, AMD EPYC 9755).", "HSE06-D3(BJ) single point in our DFT code, with a search for lower electronic states (126 atoms): 19 s on one H200.", "ωB97M-V single point in our DFT code, with a search for lower electronic states, 3 runs (126 to 177 atoms): 35 to 46 s each on one H100.", "HSE06-D3(BJ) single point in our DFT code, with a search for lower electronic states, 2 runs (160 to 177 atoms): 20 to 23 s each on one H100.", "search for a molecule's low forms with the learned potential OrbMol-v2 (17 atoms): 43 s on 8 vCPUs (AMD EPYC).", "r²SCAN+rVV10 relaxation of a molecule in our DFT code, with the learned potential OrbMol-v2 choosing the steps (17 atoms): 22 s on 16 vCPUs (AMD EPYC).", "r²SCAN+rVV10 single point of a molecule in our DFT code, with a search for lower electronic states (17 atoms): 51 s on 8 vCPUs (AMD EPYC).", "rev-vdW-DF2 single point of a molecule in our DFT code, with a search for lower electronic states (17 atoms): 31 s on 8 vCPUs (AMD EPYC).", "RPBE single point of a molecule in our DFT code, with a search for lower electronic states (17 atoms): 18 s on 8 vCPUs (AMD EPYC).", "HSE06-D3(BJ) single point of a molecule in our DFT code, with a search for lower electronic states (17 atoms): 17 s on one H200.", "ωB97M-V single point of a molecule in our DFT code, with a search for lower electronic states (17 atoms): 19 s on one H200."]}